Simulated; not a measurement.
{"formula": "Co3O4", "space_group": "Fd-3m", "property": "the optical frequencies, with the atoms that move in each", "method": {"name": "lattice dynamics at Γ, starting from the crystal as relaxed in r²SCAN+D4", "program": "our DFT code", "run_in": "r²SCAN+D4", "as_run": ["Our DFT code calculated the vibrations at Γ from displacements in r²SCAN+D4, for the relaxed crystal, in its magnetic order and averaged over that order's domains."], "in_general": "The harmonic frequencies at the zone centre of the primitive cell are calculated in the ground state's own method and magnetic order, for a metal or an insulator. They leave out the longitudinal shift, anharmonicity and the rest of the zone, so they can't show that a crystal is stable. Against 15 or more crystals' measurements, r²SCAN's and HSE06's highest frequency was typically 2 or 3% off, more if soft. Our DFT code gives the force constants, or VASP the forces on displaced atoms, from which our own scripts take them. The scripts impose the crystal's symmetry and the acoustic sum rule, and find the modes."}, "notes": ["Our DFT code calculated the vibrations at Γ from displacements in r²SCAN+D4, for the relaxed crystal, in its magnetic order and averaged over that order's domains."], "structure": {"origin_choice": 2, "cell": {"a": 8.028}, "sites": [["Co", "8a", 0.125, 0.125, 0.125], ["Co", "16d", 0.5, 0.5, 0.5], ["O", "32e", 0.2632, 0.2632, 0.2632]], "relaxed_in": "r²SCAN+D4", "starting_structure": "a measured one from the Crystallography Open Database"}, "values": {"lowest_optical_vibration_at_Γ_in_cm⁻¹": 199, "highest_vibration_at_Γ_without_the_longitudinal_shift_in_cm⁻¹": 692}, "notes_on_the_results": {"notes": ["Optical vibrations at Γ in cm⁻¹, each with the element that has the largest share of its kinetic energy: 199 (×3, 92% Co), 225 (×3, 88% Co), 241 (×3, 78% Co), 368 (×2, 97% Co), 397 (×3, 93% Co), 463 (×3, 100% O), 482 (100% Co), 494 (×2, 100% O), 529 (×3, 78% O), 531 (×3, 96% O), 535 (×2, 97% O), 570 (×3, 69% O), 623 (×3, 97% O), 658 (×3, 87% O), 682 (100% O), 692 (100% O). In a polar crystal these are the transverse frequencies.", "Each element's frequency in cm⁻¹, if one of its atoms moved in every primitive cell, all in step, with the other atoms held, as a root mean square over sites and directions: Co 340 and O 544. The root mean square of all the frequencies at Γ, with the three acoustic ones as zero, is 468 cm⁻¹."]}, "run_times": {"this_calculation": ["Our DFT code, r²SCAN+D4 finite-difference Γ-point phonons with their ground state (28 atoms, 108 k-points, spin-polarised): 28 min on 16 vCPUs (AMD EPYC)."]}}